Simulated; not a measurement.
{"formula": "Cs3Ta(O2)4", "space_group": "I-42m", "property": "piezoelectric response", "method": {"name": "r²SCAN, from the Berry phases and stresses of strained cells, the Born charges and the vibrations at Γ, at 0 K", "program": "dft", "known_error": "In our tests of r²SCAN on three crystals like wurtzite, d₃₃ was 2 to 20% from the measured one, and a soft crystal's coefficients, or those whose electrons' and atoms' parts largely cancel, can be much further off."}, "notes": ["The coefficients are the independent ones of one domain, in Voigt's notation, with x along a and y in the plane of a and b. e is for a held strain, and d for a free crystal. Both change sign in the inverted crystal.", "The values leave out spin–orbit coupling.", "The remaining notes are on the crystal's structure and ground state.", "In a wide-gap oxide of Ti, V, Nb, Ta, Mo or W, the gap in r²SCAN is typically 0 to 15% below the measured edge of absorption, by our tests."], "caution": "Some of these results are doubtful; see the notes after them.", "structure": {"cell": {"a": 7.435, "c": 8.292}, "sites": [["Cs", "2a", 0, 0, 0], ["Cs", "4d", 0, 0.5, 0.25], ["Ta", "2b", 0, 0, 0.5], ["O", "8i", 0.1294, 0.1294, 0.3227], ["O", "8i", 0.1953, 0.1953, 0.4821]], "relaxed_in": "r²SCAN", "starting_structure": "a calculated one from the Materials Project"}, "values": {"largest_longitudinal_e_C_per_m2": 0.12, "largest_longitudinal_d_pC_per_N": 7.0, "largest_shear_d_pC_per_N": 23.5, "size_of_hydrostatic_d_pC_per_N": 0.0, "largest_longitudinal_g_mV_m_per_N": 97.3, "largest_thickness_coupling_k2_percent": 0.5, "largest_shear_thickness_coupling_k2_percent": null, "largest_clamped_film_e31f_C_per_m2": 0.27, "largest_harvesting_figure_GPa": 0.94, "e_C_per_m2": {"e14": -0.06, "e36": -0.21}, "d_pC_per_N": {"d14": -6.5, "d36": -23.5}, "elastic_constants_GPa": {"C11": 65.3, "C12": 22.8, "C13": 15.9, "C33": 43.7, "C44": 8.7, "C66": 8.8}}, "ground_state": {"method": "r²SCAN", "program": "dft", "energy_above_hull_meV_per_atom": 102, "magnetic_order": "none"}, "notes_on_the_results": {"notes": ["The longitudinal e is largest in size along (x, y, z) = (0.58, 0.58, 0.58), at −0.12 C/m². Of that, +0.16 comes from the electrons with the atoms held, and −0.28 from the atoms' shifts, to which the vibration at 516 cm⁻¹ (88% O and 12% Ta, by kinetic energy) gives −0.16.", "A plate's most nearly longitudinal thickness vibration has a coupling k² of up to 0.5%, with the plate's normal along (x, y, z) = (0.56, 0.56, 0.61). Along it, the static permittivity with the cell held is 8.1, and the stiffness against stretching is 42 GPa. A shear thickness vibration's k² is too unsure to count as a result, since a small error in the forces would change it by more than a quarter.", "In a film that its substrate holds in the plane, the transverse coefficient e₃₁,f, which is the charge on its faces for a stretch in the plane, is up to 0.27 C/m² in size, with the film's normal along (x, y, z) = (0.36, 0.36, 0.86). With that normal, e₃₁,f is +0.27 C/m² for a stretch along (x, y, z) = (0.71, −0.71, 0.00), against −0.03 for one across that. Of the +0.27, −0.24 comes from the electrons with the atoms held, and +0.51 from the atoms' shifts, to which the vibration at 40 cm⁻¹ (75% Cs, 14% Ta and 11% O, by kinetic energy) gives +0.26. The harvesting figure e₃₁,f²/ε is up to 0.94 GPa, with the normal along (x, y, z) = (0.39, 0.39, 0.83), where the film's relative permittivity is 9.0.", "In size, the largest longitudinal d is 7.0 pC/N, along (x, y, z) = (0.58, 0.58, 0.58). The largest voltage coefficient g of a plate with electrodes on its faces, which is d over the free crystal's permittivity, both along its normal, is 97.3 mV m/N, along (x, y, z) = (0.60, 0.60, 0.53). The largest shear coefficient of any cut is 23.5 pC/N in size, with the field along c, and the shear in the plane normal to the field. The crystal isn't polar, so an equal pressure on all sides gives no polarisation.", "Those oversensitive figures came out as follows: the shear k² 2.6%."]}, "run_times": {"this_property": ["r²SCAN DFPT Γ-point phonons, permittivity and Born charges with their ground state (12 atoms, 45 k-points, further k-points of its own for the field's response): 51 s on 16 vCPUs (Intel Xeon).", "r²SCAN single point with Berry-phase polarisation, 5 runs (12 atoms, 4×4×4 k-mesh): 13 to 19 s each on 4 vCPUs (AMD EPYC), summing to 82 s.", "Together these used 19 vCPU-minutes."]}}